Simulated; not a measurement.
{"formula": "Ag2CuUCl8", "space_group": "P2/m", "property": "band gap", "method": {"name": "HSE06, without phonons or spin–orbit coupling", "program": "dft", "known_error": "We have no test on such magnets, and in our tests on four magnetic dioxides of actinides HSE06 missed the measured gap by 0.3 eV on average."}, "notes": ["Whether the gap is direct is judged in the zone of the magnetic cell, which is twice as large as the crystal's primitive cell and folds its bands.", "HSE06 with spin–orbit coupling isn't set up here for magnets.", "Spin–orbit coupling, which is left out, splits a partly filled f shell, and may change this gap markedly.", "The remaining notes are on the crystal's structure and ground state.", "r²SCAN binds monovalent Cu in halides too weakly against divalent Cu and the metal, by 0.3 to 0.5 eV for each Cu atom in our tests against measurement. So it makes the real CuCl, CuBr and CuI unstable, and halides with less Cu too stable.", "A partly filled 5f shell has several states in r²SCAN, and a calculation can end in one that is up to 0.1 eV per atom above the lowest, with another gap and another ranking of the magnetic orders. In our tests against measurement, r²SCAN bound uranium's fluorides and chlorides too strongly, by 0.06 to 0.24 eV per atom, and most at its highest valences.", "The ground state's moments on uranium are the spins alone, without the orbital moments that spin–orbit coupling brings. The real moments on uranium, and their order, may be quite different, or they may vanish.", "r²SCAN puts the filled 5f levels of uranium too high and the empty ones too low, which can close a gap.", "Without a U, r²SCAN+rVV10 can turn an insulating oxide or halide with moments into a metal.", "r²SCAN+rVV10 can give a metal moments that are too large, or that the real one lacks, and can choose the wrong order."], "structure": {"cell": {"a": 6.042, "b": 7.611, "c": 6.31, "beta": 94.19}, "sites": [["Ag", "2i", 0, 0.2209, 0], ["Cu", "1g", 0.5, 0, 0.5], ["U", "1h", 0.5, 0.5, 0.5], ["Cl", "2m", 0.2746, 0, 0.1944], ["Cl", "2n", 0.2422, 0.5, 0.1527], ["Cl", "4o", 0.2626, 0.2514, 0.6516]], "relaxed_in": "r²SCAN+rVV10", "starting_structure": "a calculated one from the Alexandria database"}, "values": {"band_gap_eV": 1.12, "gap_type": "direct", "least_direct_gap_eV": 1.12, "band_gap_with_spin_orbit_eV": null}, "ground_state": {"method": "r²SCAN+rVV10", "program": "dft", "energy_above_hull_meV_per_atom": 47, "band_gap_eV": 0.0, "band_gap_with_spin_orbit_eV": 0.0, "magnetic_order": "antiferromagnetic"}, "notes_on_the_results": {"notes": ["The structure was relaxed as a metal's, since r²SCAN+rVV10 leaves it no gap.", "The remaining notes are on the crystal's structure and ground state.", "Spin–orbit coupling takes the ground state's density of states at the Fermi level from 0.20 to 0.29 per eV per atom."]}, "run_times": {"this_property": ["HSE06 single point with band energies, 2 runs (24 atoms, 30 k-points, bands at 12 k-points, spin-polarised): 38 to 65 min each on 32 vCPUs (Intel Xeon).", "PBEsol+U single point, 3 runs (24 atoms, 4 k-points, spin-polarised): 28 s to 5.6 min each on 4 vCPUs (Intel Xeon), summing to 7.8 min.", "PBEsol+U search for the lowest filling of the orbitals (24 atoms, 4 k-points, spin-polarised, light settings): 9.4 min on 4 vCPUs (Intel Xeon).", "Together these used 56 vCPU-hours."]}}